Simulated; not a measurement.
{"formula": "Ta2C", "space_group": "P-3m1", "property": "optical response and colour of a metal", "method": {"name": "r²SCAN", "program": "dft", "known_error": "In our tests on 21 metals, its reflectance near 633 nm missed the measured one by 4 percentage points in the median, but by 19 to 28 in copper, TiN and AuAl₂, and in an earlier test by 38 in VN."}, "notes": ["The spectrum is that of independent particles, without local fields or spin–orbit coupling. The free electrons' damping isn't calculated, but taken as 0.1 eV. The transitions between bands are smeared by 0.1 eV, and their lifetimes, which would smooth peaks and dips, are left out.", "A reflectance is a flat surface's at normal incidence, and the colour is that of its mirror reflection in daylight. They and ε are means over polarisations. The film is free-standing and has that mean ε, and the sunlight is AM1.5G. The sphere is far smaller than the wavelength, and a value for a range is a mean over photon energy.", "The lowest plasmon is taken as the first energy at which ε₁ rises through zero with an ε₂ under 2, or under 5 if that zero is sharp. The strongest peak of energy loss can lie far higher. Over 8 eV ε₁ often grazes zero, so the plasmon can be many eV wide, and another zero could have counted. Its energy hasn't been tested against measurement."], "caution": "The crystal's structure or ground state is in some doubt; see the notes after the results.", "structure": {"cell": {"a": 3.11, "c": 4.943}, "sites": [["Ta", "2d", "1/3", "2/3", 0.2534], ["C", "1a", 0, 0, 0]], "relaxed_in": "r²SCAN", "starting_structure": "a measured one from the Crystallography Open Database"}, "values": {"unscreened_plasma_energy_of_free_electrons_eV": 3.85, "least_unscreened_plasma_energy_over_polarisations_eV": 3.72, "polarisation_of_plasmon_and_onset": "none, as they are those of the mean ε", "lowest_plasmon_eV": 22.66, "interband_onset_eV": null, "reflectance_percent": {"450 nm": 46, "550 nm": 49, "633 nm": 50, "650 nm": 51}, "permittivity_at_633_nm": {"ε1": 4.8, "ε2": 20}, "interband_ε2": {"0.5 eV": 37, "0.75 eV": 42, "1 eV": 36, "1.25 eV": 29, "1.5 eV": 24, "2 eV": 20, "3 eV": 16, "5 eV": 12}, "colour_CIELAB": {"L*": 76, "a*": 0, "b*": 3, "C*": 3}, "sunlight_absorbed_by_an_opaque_piece_percent": 46, "daylight_through_a_10_nm_film_percent": 24, "width_of_hyperbolic_range_eV": 0.0, "absorption_of_a_small_sphere_in_water_um2_per_um3": {"400 to 700 nm": 13, "700 to 1350 nm": 5.1}, "mean_interband_ε2_from_800_to_2500_nm": 34}, "ground_state": {"method": "r²SCAN", "program": "dft", "energy_above_hull_meV_per_atom": 0, "magnetic_order": "none"}, "notes_on_the_results": {"notes": ["The free electrons' plasma energy is 3.85 eV (3.7 across c and 4.1 along c). The mean ε₁ first rises through zero at 0.58 eV, but with an ε₂ of 48 that is too damped to count as a plasmon. The lowest zero that is sharp, or has little loss, is the plasmon at 22.66 eV.", "Up to 8 eV, the mean ε₂ of the transitions between bands has a local peak of 42 at 0.7 eV. It is already over 1 at 0.3 eV, the lowest energy that is looked at, so no onset is given. A clear window, in which it stays under 1 just above the plasmon, is looked for only where the plasmon lies under 5 eV.", "The absorption of a small sphere of it in water has no strong, clear peak between 0.5 and 5 eV, but rises to 35 μm² per μm³ by 5 eV. The sphere's plasmon needs ε₁ near −3.5 and a small ε₂.", "From 5.09 eV to 7.07 eV, ε₁ is negative for one polarisation and positive for another, and that is the widest of several such stretches. But to count as hyperbolic it has to be larger in size than ε₂ in both, and no such range is 0.05 eV wide. Within that stretch it comes nearest at 6.83 eV, where ε is −1.9 + 7.9i across c and 3.0 + 12i along c.", "The remaining notes are on the crystal's structure and ground state.", "Learned potentials relaxed some other structures of this formula and put them higher, and DFT didn't calculate them, so one may still be lower."]}, "run_times": {"this_property": ["r²SCAN single point with independent-particle optics (3 atoms, 1,728 k-points, 24 empty bands): 5.9 min on 4 vCPUs (Intel Xeon)."]}}